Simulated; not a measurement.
{"formula": "Sr2Hf3O8", "space_group": "C2/m", "property": "phonon spectrum", "method": {"name": "harmonic phonons by finite displacements in r²SCAN", "program": "The DFT code for the forces and phonopy 4.13 for the interpolation, with our own scripts for the force constants and sums", "known_error": "In our tests of r²SCAN on insulators without moments, the highest optical frequency at Γ, without any longitudinal shift, was typically 1.3% from the measured one (91 crystals) and the entropy at 298 K 1.2% (62), with nine in ten within about 6 and 4%, but one soft polar mode was 30% too low."}, "notes": ["The force constants are from frozen waves at 6 distinct wavevectors, on a superlattice that is at least 10 Å across.", "The LO–TO splitting is from Born charges and ε∞ found by perturbation theory with r²SCAN.", "The sums over the modes are given whether or not the crystal survives to each temperature, and leave out anharmonicity and thermal expansion.", "An instability between the calculated wavevectors could be missed, as could a weak one to a uniform strain.", "The Debye temperature is that of a Debye spectrum with the same mean frequency, and can lie far from the usual one, which rests on the sound waves.", "The dispersion's lines are in the reciprocal axes of the conventional cell, and run from Γ up to the wave that doubles the primitive cell. A point with * is interpolated, which is least sure for the lowest branches, and can make a real mode imaginary. At ζ = 0 the longitudinal modes have their shift for that direction.", "Wavevectors q are in the reciprocal axes of the conventional cell.", "The values leave out spin–orbit coupling.", "The remaining notes are on the crystal's structure and ground state.", "The gap in r²SCAN is typically 20 to 30% too narrow, by our tests."], "structure": {"cell": {"a": 11.859, "b": 6.515, "c": 5.451, "beta": 110.71}, "sites": [["Sr", "4i", 0.2798, 0, 0.8409], ["Hf", "2a", 0, 0, 0], ["Hf", "4h", 0, 0.2629, 0.5], ["O", "4i", 0.0961, 0, 0.4071], ["O", "4i", 0.3969, 0, 0.5445], ["O", "8j", 0.1027, 0.2169, 0.8912]], "relaxed_in": "r²SCAN", "starting_structure": "a calculated one from the Alexandria database"}, "values": {"has_imaginary_modes": false, "highest_frequency_cm-1": 671, "optical_frequencies_at_gamma_cm-1": [89, 101, 113, 133, 135, 140, 144, 159, 169, 185, 220, 226, 242, 249, 272, 279, 290, 302, 332, 359, 368, 423, 434, 436, 446, 462, 464, 481, 503, 514, 529, 554, 560, 632, 649, 662], "frequencies_at_zone_boundary_cm-1": {"q = (1, 0, 0)": [50, 53, 91, 94, 100, 114, 118, 127, 140, 147, 154, 178, 192, 222, 223, 224, 248, 269, 277, 293, 304, 345, 350, 386, 423, 435, 446, 448, 464, 472, 499, 515, 517, 542, 565, 626, 635, 657, 663], "q = (1/2, 1/2, 1/2)": [53, 78, 88, 90, 110, 112, 115, 130, 133, 162, 166, 178, 195, 195, 215, 236, 247, 282, 288, 302, 339, 353, 366, 372, 408, 416, 440, 457, 477, 481, 511, 523, 524, 535, 567, 590, 647, 657, 667], "q = (1/2, 1/2, 0)": [61, 62, 76, 93, 108, 120, 123, 132, 147, 149, 165, 169, 179, 198, 225, 234, 235, 268, 297, 322, 329, 343, 363, 408, 420, 436, 446, 447, 468, 495, 503, 516, 532, 542, 575, 588, 642, 652, 666], "q = (1, 0, 1/2)": [66, 74, 78, 80, 99, 110, 114, 128, 134, 144, 147, 181, 183, 213, 214, 245, 262, 268, 280, 301, 323, 336, 353, 381, 416, 444, 463, 463, 465, 479, 499, 501, 508, 538, 576, 595, 644, 665, 668], "q = (0, 0, 1/2)": [75, 77, 80, 85, 85, 120, 123, 127, 138, 153, 160, 174, 181, 193, 226, 250, 250, 262, 288, 305, 307, 338, 348, 384, 416, 427, 464, 467, 481, 483, 508, 520, 523, 523, 573, 595, 640, 659, 666]}, "dispersion_cm-1": {"(ζ, 0, 0)": {"ζ = 0": [0, 0, 0, 89, 101, 113, 133, 135, 140, 144, 159, 185, 211, 220, 226, 242, 249, 277, 279, 290, 306, 332, 359, 368, 423, 436, 446, 461, 464, 481, 486, 503, 529, 546, 554, 632, 632, 649, 662], "ζ = 1/2*": [26, 37, 66, 95, 96, 113, 126, 131, 140, 146, 152, 185, 203, 223, 223, 230, 248, 273, 279, 297, 300, 338, 354, 379, 419, 435, 447, 456, 464, 478, 488, 512, 525, 542, 561, 629, 634, 653, 663], "ζ = 1": [50, 53, 91, 94, 100, 114, 118, 127, 140, 147, 154, 178, 192, 222, 223, 224, 248, 269, 277, 293, 304, 345, 350, 386, 423, 435, 446, 448, 464, 472, 499, 515, 517, 542, 565, 626, 635, 657, 663]}, "(0, ζ, 0)": {"ζ = 0": [0, 0, 0, 89, 101, 114, 133, 135, 140, 144, 166, 169, 185, 220, 226, 242, 249, 272, 288, 302, 332, 359, 368, 408, 423, 434, 436, 462, 464, 481, 503, 514, 529, 554, 560, 600, 649, 659, 662], "ζ = 1/2*": [56, 65, 78, 92, 107, 116, 120, 143, 145, 151, 159, 169, 181, 198, 227, 233, 235, 269, 296, 322, 330, 349, 354, 415, 421, 436, 447, 450, 469, 494, 496, 505, 538, 543, 580, 586, 642, 653, 666], "ζ = 1": [50, 53, 91, 94, 100, 114, 118, 127, 140, 147, 154, 178, 192, 222, 223, 224, 248, 269, 277, 293, 304, 345, 350, 386, 423, 435, 446, 448, 464, 472, 499, 515, 517, 542, 565, 626, 635, 657, 663]}, "(0, 0, ζ)": {"ζ = 0": [0, 0, 0, 89, 101, 113, 133, 135, 140, 144, 159, 170, 185, 226, 231, 242, 249, 279, 290, 295, 321, 359, 368, 368, 423, 436, 446, 461, 464, 481, 503, 513, 529, 554, 559, 632, 642, 649, 662], "ζ = 1/4*": [43, 46, 81, 90, 95, 107, 121, 127, 135, 150, 163, 170, 186, 208, 227, 244, 258, 270, 286, 301, 314, 356, 356, 376, 413, 423, 462, 465, 469, 481, 503, 515, 524, 539, 567, 617, 637, 659, 668], "ζ = 1/2": [75, 77, 80, 85, 85, 120, 123, 127, 138, 153, 160, 174, 181, 193, 226, 250, 250, 262, 288, 305, 307, 338, 348, 384, 416, 427, 464, 467, 481, 483, 508, 520, 523, 523, 573, 595, 640, 659, 666]}}, "density_of_states": {"bin_width_cm-1": 40, "percent_of_modes": [1, 5, 11, 11, 7, 6, 5, 7, 6, 3, 5, 8, 8, 5, 3, 2, 7]}, "mean_frequency_cm-1": 325, "mean_frequency_by_element_cm-1": {"Sr": 146, "Hf": 160, "O": 432}, "debye_temperature_of_the_mean_frequency_K": 624, "widest_gap_cm-1": 0, "zero_point_energy_meV_per_atom": 60.5, "vibrational_free_energy_meV_per_atom": {"50 K": 60, "100 K": 58, "200 K": 47, "298 K": 29, "600 K": -66, "1000 K": -247}, "vibrational_entropy_J_per_K_mol_atoms": {"50 K": 1.8, "100 K": 6.1, "200 K": 14.7, "298 K": 21.9, "600 K": 37.2, "1000 K": 49.4}, "isochoric_heat_capacity_J_per_K_mol_atoms": {"50 K": 3.8, "100 K": 8.9, "200 K": 16.0, "298 K": 19.8, "600 K": 23.4, "1000 K": 24.4}, "isochoric_specific_heat_at_298_K_J_per_g_K": 0.306, "mean_on_site_force_constant_N_per_m": {"Sr": 126, "Hf": 388, "O": 195}, "rms_displacement_along_one_axis_at_298_K_Å": {"Sr": 0.08, "Hf": 0.068, "O": 0.082}, "rms_displacement_along_one_axis_at_0_K_Å": {"Sr": 0.039, "Hf": 0.029, "O": 0.055}, "rms_displacement_by_axis_at_298_K_Å": {"Sr": {"a": 0.075, "b": 0.08, "c": 0.085}, "Hf": {"a": 0.075, "b": 0.065, "c": 0.063}, "O": {"a": 0.083, "b": 0.081, "c": 0.081}}}, "ground_state": {"method": "r²SCAN", "program": "dft", "energy_above_hull_meV_per_atom": 69, "magnetic_order": "none"}, "notes_on_the_results": {"notes": ["The optical frequencies at Γ are without the shift of the longitudinal modes, which takes none above the highest.", "The zone's boundary is listed only where a wave doubles the cell. The softest mode there has 83% of its kinetic energy on Hf and 14% on O, and moves the atoms mostly along b.", "The spectrum has no gap wider than 6 cm⁻¹."]}, "run_times": {"this_property": ["r²SCAN single point, 27 runs (13 atoms, 64 k-points): 19 to 32 s each on 4 vCPUs (AMD EPYC), summing to 10 min.", "r²SCAN single point, 79 runs (26 atoms, 32 k-points): 13 to 24 s each on 16 vCPUs (AMD EPYC), summing to 23 min.", "r²SCAN DFPT permittivity and Born charges with their ground state (13 atoms, 48 k-points, further k-points of its own for the field's response): 15 s on 16 vCPUs (AMD EPYC).", "phonopy, phonon spectrum and thermal properties from given force constants (13 atoms): 6 s on 4 vCPUs (AMD EPYC).", "phonopy, phonon density of states from given force constants (13 atoms): 4 s on 4 vCPUs (AMD EPYC).", "phonopy, phonon dispersion from given force constants (13 atoms): 2 s on 4 vCPUs (AMD EPYC).", "Together these used 6.8 vCPU-hours."]}}